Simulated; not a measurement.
{"step": "CC(O)O* → CO2* + C*", "face": "Ir(211)", "about": "Part of a network of reactions for the thermal atomic layer deposition of Ir on itself. The slab was cut from the crystal at rev-vdW-DF2's lattice (a = 3.859 Å), and is 8.5 Å thick, with its lowest 50% of atoms held. It has (111) terraces three atoms wide, between (100) steps. In rev-vdW-DF2's tests of this slab with Cl, CO and an adatom, a finer k-mesh than the energies' moved an energy of adsorption by up to 0.008 eV (0.4%), a wider cell (where the site was the same) by 0.009 eV (0.5%), and more held layers by 0.02 eV (1.2%), where the percentages are of those energies' mean size.", "method": "Plane-wave PAW DFT in our DFT code. rev-vdW-DF2 made the structures and vibrations, from starts that learned potentials proposed, and r²SCAN+rVV10, optB88-vdW and RPBE are single points on those structures. optB88-vdW is close kin to rev-vdW-DF2, so their agreement shows little, and RPBE has no dispersion, so it binds large fragments too weakly. A star marks what is adsorbed. Each fragment is alone in its cell on a clean face, where a film that grows is crowded and rough. Energies are electronic, with no zero-point energy unless they say so. The slab is Ir72, with its lowest 36 atoms held, in a cell of 1.09 nm² by 25 Å, with a dipole correction. Its k-mesh is 2×2 shifted for structures and 3×3 shifted for energies, which are extrapolated from a Gaussian smearing of 0.2 eV. Each energy had a search for lower electronic states. rev-vdW-DF2's also tested for a magnet, and the other methods have spin only where it found one. Wavenumbers are with the slab held still, so by the reduced mass the stretch of a bond to one of its atoms is too low, by up to about half where that atom is much the lighter. Reactants and products are each at their lowest found, and apart, from runs that aren't among those timed here. Atoms count as bonded within 1.22 times the sum of their covalent radii plus 0.1 Å, and hollows of different stacking aren't told apart.", "search": "The learned potential PET-MAD began 18 scans and 40 guesses with the bonds half made, and refined the lowest, which it also tried at 24 other places. Another learned potential climbed from 32 copies of the lowest tops. DFT tried 4 of the lowest paths, and a lower one may exist. Moves between sites and conformers are taken to be faster than the step. One calculator jumped between all these structures, which is the likely cause of any warning on its trajectory's energy.", "known_errors": ["Against 15 barriers of small molecules on Ru, Rh, Ir and NiAl, derived from measurements (three are those of functionals that match molecular beams, one of them RPBE), the mean absolute error was 0.41 eV (46% of the mean size) in rev-vdW-DF2, 0.50 (55%) in r²SCAN+rVV10, 0.35 (39%) in optB88-vdW and 0.16 (18%) in RPBE. On average rev-vdW-DF2 put the 7 from the gas 0.56 eV (77%) too low, the 5 splittings on the surface 0.29 eV (31%) too low and the 3 recombinations 0.28 eV (22%) too high. In rev-vdW-DF2, 29 differences between them of over 0.2 eV (0.87 on average) were 58% off, and 86% had the right sign. So rev-vdW-DF2 missed our pass mark (0.2 eV and 25%, with differences under 50% off and 85% right in sign). RPBE met it. Trends between faces are barely tested. No measured case had a halogen, a precursor or a large ligand, or was on Mo or a silicide.", "No measured case had B, Si, P, a bare cluster or a C–C scission, and the error in an energy of formation grows with each atom.", "A random 162 steps were searched again on PET-MAD alone, about three times as hard and from another seed. In rev-vdW-DF2 its top was over 0.1 eV lower (about 14% of a typical barrier) in 24, and that much higher in 11. Only 10 of the lower ones were converged saddles that lead to the products, and those were at most 0.5 eV lower.", "As a test of the program alone, VASP made r²SCAN+rVV10 single points on the same structures for 1099 steps of smaller fragments without spin. Its barriers differed from our DFT code's by a mean 0.004 eV (0.6% of their mean size), and by at most 0.03."], "outcome": "The top is a saddle that was converged on DFT's forces, with a negative curvature along its mode. DFT relaxations from its two sides gave the structures before and after it. Those could stop at 0.05 eV/Å, so either may be a shelf and no true minimum.", "top_above_the_reactants_eV": {"rev-vdW-DF2": 1.07, "r²SCAN+rVV10": 1.13, "optB88-vdW": 1.07, "RPBE": 0.93, "range": "0.20 eV, 19% of their mean size (0.06 eV without RPBE)"}, "reaction_energy_eV": {"rev-vdW-DF2": -0.03, "r²SCAN+rVV10": -0.02, "optB88-vdW": -0.07, "RPBE": -0.29, "range": "0.27 eV, 263% of their mean size (0.05 eV without RPBE)", "signs": "too near zero to tell"}, "rates": {"about": "By transition-state theory, at kT/h over the highest in free energy of the top and the two sides, with no tunnelling, diffusion or count of equivalent paths. Where two fragments meet, a constant is per site, and is to be multiplied by both coverages. The adsorbate's atoms vibrate harmonically on a rigid slab, with imaginary modes and those under 50 cm⁻¹ raised to that, which understates the entropy of what is loosely bound.", "°C": [200, 300, 400], "forward": {"rev-vdW-DF2_zero_point_change_to_the_top_eV": -0.08, "rev-vdW-DF2_prefactor_over_the_top_at_300_°C_per_s": "6.4e+13", "log10_rate_constant_per_s": {"rev-vdW-DF2": [3.1, 5.1, 6.4], "r²SCAN+rVV10": [2.5, 4.6, 6.0], "optB88-vdW": [3.1, 5.0, 6.4], "RPBE": [4.6, 6.3, 7.5], "range": [2.1, 1.7, 1.5], "range_without_RPBE": [0.6, 0.5, 0.4]}}, "backward": {"rev-vdW-DF2_zero_point_change_to_the_top_eV": -0.03, "rev-vdW-DF2_prefactor_over_the_top_at_300_°C_per_s": "1.6e+13", "log10_rate_constant_per_s": {"rev-vdW-DF2": [1.7, 3.8, 5.2], "r²SCAN+rVV10": [1.3, 3.4, 4.9], "optB88-vdW": [1.3, 3.4, 4.9], "RPBE": [0.4, 2.7, 4.3], "range": [1.3, 1.1, 0.9], "range_without_RPBE": [0.4, 0.4, 0.3]}}}, "in_rev-vdW-DF2": {"apart": {"CC(O)O*": "C to 3 Ir; O to 2 Ir", "C*": "C to 3 Ir", "CO2*": "C to 1 Ir; O to 1 Ir"}, "along_the_path": {"before": {"eV_against_the_top_on_the_structures_mesh": -0.81, "parting_C1–C2_Å": 1.51, "bonded": "C to 4 Ir; O to 1 Ir"}, "top": {"eV_against_the_top_on_the_structures_mesh": 0.0, "parting_C1–C2_Å": 2.14, "bonded": "C to 4 Ir; O to 1 Ir"}, "after": {"eV_against_the_top_on_the_structures_mesh": -0.6, "parting_C1–C2_Å": 3.4, "bonded": "C to 4 Ir"}}, "at_the_top": {"bonds_to_the_slab_Å": {"C1–Ir(s)": [2.04, 2.04, 2.13, 2.13], "O3–Ir(s)": [2.26]}, "own_bonds_Å": {"C2–O3": 1.22, "C2–O4": 1.18}, "bader_charge_e": -0.73, "bader_charges_e": {"C1": -0.55, "C2": 1.98, "O3": -1.1, "O4": -1.06}, "work_function_eV": {"clean": 5.53, "with_it": 5.71}, "d_band_centre_of_the_bonded_atoms_when_clean_eV": -2.1, "largest_move_of_a_slab_atom_Å": 0.11, "wavenumbers_cm-1": "440i 35 113 119 219 275 403 429 579 591 1180 2032", "structure_Å": "C1 0.00 0.00 0.12; C2 0.74 0.91 1.91; O3 1.46 1.80 1.48; O4 0.27 0.33 2.82; Ir(s) 1.57 -0.23 -1.31; Ir(s) -0.54 1.49 -1.31; Ir(s) -2.02 -0.29 0.03; Ir(s) 0.12 -2.04 0.03; Ir(s) 1.94 2.38 -0.65"}}, "run_times": ["a search for a fragment's poses with the learned potential PET-MAD (76 atoms): 512 s on 16 vCPUs (AMD EPYC).", "a search for a step's saddles with the learned potential PET-MAD (76 atoms): 441 s on 16 vCPUs (AMD EPYC).", "rev-vdW-DF2 search for a saddle and its ends in our DFT code, with the learned potential PET-MAD choosing the steps, 2 runs (76 atoms): 393 to 692 s each on 16 vCPUs (AMD EPYC).", "rev-vdW-DF2 relaxation of a slab in our DFT code (72 atoms): 37 s on 16 vCPUs (AMD EPYC).", "rev-vdW-DF2 single point on a slab in our DFT code, with a search for lower electronic states, 3 runs (72 to 76 atoms): 23 to 314 s each on 16 vCPUs (AMD EPYC).", "r²SCAN+rVV10 single point on a slab in our DFT code, with a search for lower electronic states, 2 runs (72 to 76 atoms): 120 to 145 s each on 16 vCPUs (AMD EPYC).", "optB88-vdW single point on a slab in our DFT code, with a search for lower electronic states, 2 runs (72 to 76 atoms): 48 to 109 s each on 16 vCPUs (AMD EPYC, Intel Xeon).", "RPBE single point on a slab in our DFT code, with a search for lower electronic states, 2 runs (72 to 76 atoms): 37 to 78 s each on 16 vCPUs (AMD EPYC).", "searches for saddles and their ends with a learned potential, and not DFT (76 atoms): 30 s on one shared H100.", "rev-vdW-DF2 force constants of an adsorbate by finite differences in our DFT code (76 atoms): 404 s on 16 vCPUs (AMD EPYC)."]}